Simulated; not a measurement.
{"conductor": "Cu (fcc)", "space_group": "Fm-3m (225)", "shape": "a free-standing (111) film", "atoms_in_the_bare_cut's_repeat": "Cu15", "cover_on_the_upper_face": "N", "nominal_thickness_nm_at_r²SCAN's_lattice": 3.1, "series": ["The (111) films of Cu (fcc), with N on the upper face", "Covers on the 3.10 nm (111) film of Cu (fcc)"], "about": "The ballistic conductance counts the channels that are open along the current, with the atoms at rest. It's the most that this perfect periodic structure could pass, with ideal contacts, and isn't a resistivity: a real line conducts far less once it's longer than a mean free path, and roughness can scatter its surface's states most.", "method": "Plane-wave PAW DFT in VASP, in r²SCAN, PBEsol and RPBE, at 450 eV, with the datasets N and Cu, about 13 Å of vacuum and no dipole correction. The structure is r²SCAN's, and in PBEsol and RPBE it's scaled evenly to that method's own bulk volume, without being relaxed again. The self-consistent run, which gives the work function, has a Gaussian smearing of 0.06 eV, and k-points that span 96 Å or more. In its fixed potential we took the bands and their slopes at 198 k-points in r²SCAN. Our own script then continued each level linearly across its cell of that mesh, found the chemical potential at 300 K, and averaged the number of open channels over the electrons' energies. The bulk's values are calculated likewise, along the same direction. The nominal thickness is that of a layer that holds the conductor's atoms at the bulk's mean volume for an atom. The adsorption energy is over the bare film and half of a molecule of N2, at 0 K and with no zero-point energy, so a negative one binds. 1 fΩ m² is 10⁻¹⁵ Ω m², and one quantum is 77.5 µS.", "structure_found_by": "It's a flat cut through the crystal. It keeps r²SCAN's bulk lattice along its plane, in the shortest repeat. PBEsol relaxed all its atoms, both as cut and from a shaken start with no symmetry. The shaken one ended no lower, to within 6 meV, so r²SCAN then relaxed the other. Longer repeats and other packings weren't searched, so it needn't be the lowest form, and a real film might reconstruct or break up. One N atom in each 2 of those repeats was then set on the upper face at 6 places in turn, and the whole film was shaken and relaxed in PBEsol. Those ended up to 0.08 eV apart, and r²SCAN relaxed the lowest, in any symmetry that it nearly had and that cost it no energy. It did the same for the next that was over 0.02 eV higher, and this is the lower of the two. Other coverages, other orders and starts beneath the face weren't tried. The cover has one atom in every 2 repeats of the bare film, or 9.0 per nm². It's perfectly ordered, so it changes the bands but scatters nothing. Its atoms lie 2.5 Å apart, in rows that are 4.4 Å apart and run at 60° to [10-1] and 30° to [1-21]. r²SCAN's relaxation has 0.1 eV of smearing, and k-points that span 40 Å or more. With those it also tried a start with parallel moments and one with mixed signs. No moment of 0.1 μB stayed that lowers the cell by 3 meV, so the final runs start with no spin.", "tests": "Our sums gave free electrons' exact conductance within 1% in one, two and three dimensions, but they can miscount at a node or a small gap, usually upwards, unless the mesh there is very fine. Several metals' bulk conductances are within about 1% of those that a second code, our DFT code, gave by another method, and CoSi's and CuAl2's within 3%. A finer mesh moved most tested bulks' by at most about 1%. In seven films, of Cu, Ru, Mo, NiAl, MoP, CoSi and NbAs, a cutoff of 600 eV, 5 Å more vacuum, denser k-points or a finer mesh for the bands moved r²SCAN's conductance by at most 1.1%, its excess energy by 0.4% and its work function by 0.03 eV (0.7%). ", "lab_check": "The conductance hasn't been checked against measurements. The work functions missed our check, on 24 clean faces of ten elements, in films of 1.5 nm or more, against Derry, Kern and Worth's recommended values (as arXiv:1902.07811 quotes them). On average r²SCAN's were 0.28 eV (5.9%) off, PBEsol's 0.20 eV (4.2%) and RPBE's 0.41 eV (8.7%), mostly too low, where our mark was 5%. Their changes between faces were 38 to 43% off, against a mark of 35%, though about 89% had the right sign.", "results": {"r²SCAN": {"ballistic_conductance_along": {"[10-1]": {"in_quanta_of_2e2_over_h_per_nm_of_width": 33.0, "per_area_of_the_cross_section_per_fOhm_m2": 0.826, "the_bulk's_per_fOhm_m2": 1.17, "over_the_bulk's": 0.703, "over_the_bare_film's": 0.708, "quanta_with_the_chemical_potential_shifted_by_eV": {"-0.2": 32.7, "-0.1": 32.9, "+0.1": 33.1, "+0.2": 31.9}, "conductivity_over_the_bulk's_if_all_states_had_one_lifetime": 0.537}, "[1-21]": {"in_quanta_of_2e2_over_h_per_nm_of_width": 37.0, "per_area_of_the_cross_section_per_fOhm_m2": 0.925, "the_bulk's_per_fOhm_m2": 1.13, "over_the_bulk's": 0.82, "over_the_bare_film's": 0.851, "quanta_with_the_chemical_potential_shifted_by_eV": {"-0.2": 37.0, "-0.1": 37.3, "+0.1": 35.9, "+0.2": 33.9}, "conductivity_over_the_bulk's_if_all_states_had_one_lifetime": 0.624}}, "density_of_states_at_the_chemical_potential_per_eV_and_atom_of_the_conductor": 0.301, "the_bulk's_density_of_states": 0.282, "mean_of_the_two_faces'_work_functions_eV": 5.74, "adsorption_energy_eV_per_atom": 1.91}, "PBEsol": {"lengths_scaled_by": 0.9966, "ballistic_conductance_along": {"[10-1]": {"in_quanta_of_2e2_over_h_per_nm_of_width": 33.2, "per_area_of_the_cross_section_per_fOhm_m2": 0.833, "the_bulk's_per_fOhm_m2": 1.18, "over_the_bulk's": 0.704, "over_the_bare_film's": 0.708, "quanta_with_the_chemical_potential_shifted_by_eV": {"-0.2": 32.6, "-0.1": 32.7, "+0.1": 33.0, "+0.2": 31.8}, "conductivity_over_the_bulk's_if_all_states_had_one_lifetime": 0.535}, "[1-21]": {"in_quanta_of_2e2_over_h_per_nm_of_width": 37.1, "per_area_of_the_cross_section_per_fOhm_m2": 0.932, "the_bulk's_per_fOhm_m2": 1.14, "over_the_bulk's": 0.819, "over_the_bare_film's": 0.85, "quanta_with_the_chemical_potential_shifted_by_eV": {"-0.2": 37.0, "-0.1": 37.2, "+0.1": 35.5, "+0.2": 33.4}, "conductivity_over_the_bulk's_if_all_states_had_one_lifetime": 0.618}}, "density_of_states_at_the_chemical_potential_per_eV_and_atom_of_the_conductor": 0.32, "the_bulk's_density_of_states": 0.295, "mean_of_the_two_faces'_work_functions_eV": 5.74, "adsorption_energy_eV_per_atom": 1.74}, "RPBE": {"lengths_scaled_by": 1.0272, "ballistic_conductance_along": {"[10-1]": {"in_quanta_of_2e2_over_h_per_nm_of_width": 32.1, "per_area_of_the_cross_section_per_fOhm_m2": 0.781, "the_bulk's_per_fOhm_m2": 1.12, "over_the_bulk's": 0.698, "over_the_bare_film's": 0.705, "quanta_with_the_chemical_potential_shifted_by_eV": {"-0.2": 31.1, "-0.1": 31.8, "+0.1": 32.2, "+0.2": 31.0}, "conductivity_over_the_bulk's_if_all_states_had_one_lifetime": 0.527}, "[1-21]": {"in_quanta_of_2e2_over_h_per_nm_of_width": 36.0, "per_area_of_the_cross_section_per_fOhm_m2": 0.877, "the_bulk's_per_fOhm_m2": 1.07, "over_the_bulk's": 0.817, "over_the_bare_film's": 0.85, "quanta_with_the_chemical_potential_shifted_by_eV": {"-0.2": 36.4, "-0.1": 36.7, "+0.1": 35.1, "+0.2": 32.6}, "conductivity_over_the_bulk's_if_all_states_had_one_lifetime": 0.615}}, "density_of_states_at_the_chemical_potential_per_eV_and_atom_of_the_conductor": 0.334, "the_bulk's_density_of_states": 0.309, "mean_of_the_two_faces'_work_functions_eV": 5.47, "adsorption_energy_eV_per_atom": 2.2}}, "agreement_on_the_conductance_per_area": {"[10-1]": {"range_across_methods_as_percent_of_their_mean": 6, "it_is": "below the bulk's in every method"}, "[1-21]": {"range_across_methods_as_percent_of_their_mean": 6, "it_is": "below the bulk's in every method"}}, "inside_the_film": {"about": "In r²SCAN. The shares of the conductance along [10-1] weigh each state by its projections on the atoms' spheres, which favour d orbitals.", "layers": 15, "spacings_of_the_top_layers_in_the_bulk_and_here_A": [[2.064, 2.11], [2.064, 2.058], [2.064, 2.068]], "the_cover": {"atoms_per_nm2": 9.0, "height_over_the_conductor's_highest_atom_A": 0.99, "bonds_within_1.25_times_its_shortest_A": {"Cu": [1.81, 1.83, 1.83]}, "percent_of_the_conductance": 4.2}, "percent_of_the_conductance_by_layer_from_the_top": [["Cu2", 6.9], ["Cu2", 5.3], ["Cu2", 6.4], ["Cu2", 6.4], ["Cu2", 6.4], ["Cu2", 6.5], ["Cu2", 6.4], ["Cu2", 6.5], ["Cu2", 6.5], ["Cu2", 6.4], ["Cu2", 6.4], ["Cu2", 6.5], ["Cu2", 6.5], ["Cu2", 6.3], ["Cu2", 6.4]], "surface_states": {"about": "States with over three quarters of their weight within 5 Å of the outermost atoms. We haven't tested which of them are topological.", "percent_of_the_conductance": 1, "percent_of_the_atoms_that_lie_there": 35}}, "structure_in_r²SCAN": {"repeat_A": [[3.7926, 2.1896, 0.0], [-1.2642, 2.1896, 0.0]], "currents'_directions": {"[10-1]": [1.0, 0.0, 0.0], "[1-21]": [0.0, -1.0, 0.0]}, "atoms_A": [["Cu", 2.526, 1.46, 7.514], ["Cu", 1.263, 0.731, 9.561], ["Cu", -0.001, 0.001, 11.623], ["Cu", 2.525, 1.459, 13.69], ["Cu", 1.264, 0.731, 15.757], ["Cu", -0.001, 0.001, 17.829], ["Cu", 2.528, 1.461, 19.899], ["Cu", 1.264, 0.731, 21.971], ["Cu", 0.0, 0.001, 24.034], ["Cu", 2.528, 1.461, 26.1], ["Cu", 1.264, 0.731, 28.159], ["Cu", 0.0, 0.001, 30.22], ["Cu", 2.525, 1.459, 32.289], ["Cu", 1.27, 0.735, 34.356], ["Cu", 0.042, 0.026, 36.395], ["Cu", 3.791, 3.65, 7.514], ["Cu", 2.527, 2.92, 9.561], ["Cu", 1.263, 2.191, 11.622], ["Cu", 3.79, 3.649, 13.689], ["Cu", 2.528, 2.921, 15.756], ["Cu", 1.264, 2.191, 17.827], ["Cu", 3.793, 3.651, 19.899], ["Cu", 2.528, 2.921, 21.968], ["Cu", 1.266, 2.192, 24.035], ["Cu", 3.792, 3.65, 26.096], ["Cu", 2.529, 2.921, 28.16], ["Cu", 1.264, 2.191, 30.221], ["Cu", 3.791, 3.65, 32.287], ["Cu", 2.533, 2.923, 34.336], ["Cu", 1.188, 2.147, 36.515], ["N", 2.59, 1.497, 37.502]]}, "notes_on_the_results": {"doubts": ["In r²SCAN the cover is unstable to its molecules at this coverage."]}, "run_times": ["r²SCAN relaxation of a bulk crystal, in VASP (1 atoms): 18 s on 16 vCPUs (AMD EPYC).", "r²SCAN bands of a bulk crystal, in VASP (1 atoms): 175 s on 16 vCPUs (AMD EPYC).", "PBEsol relaxation of a bulk crystal, in VASP, 2 runs (1 atoms): 5 to 10 s each on 16 vCPUs (AMD EPYC).", "PBEsol bands of a bulk crystal, in VASP (1 atoms): 83 s on 16 vCPUs (AMD EPYC).", "RPBE relaxation of a bulk crystal, in VASP, 2 runs (1 atoms): 6 to 14 s each on 16 vCPUs (AMD EPYC).", "RPBE bands of a bulk crystal, in VASP (1 atoms): 78 s on 16 vCPUs (AMD EPYC).", "PBEsol relaxation of a film, in VASP, 2 runs (15 atoms): 329 to 971 s each on 16 vCPUs (AMD EPYC, Intel Xeon).", "r²SCAN relaxation of a film, in VASP (15 atoms): 689 s on 16 vCPUs (AMD EPYC).", "r²SCAN single point of a film, in VASP, 3 runs (15 atoms): 599 to 4,133 s each on 16 vCPUs (AMD EPYC, Intel Xeon).", "r²SCAN bands of a film, in VASP (15 atoms): 2,208 s on 16 vCPUs (AMD EPYC).", "r²SCAN single point of a bulk crystal, in VASP (1 atoms): 161 s on 16 vCPUs (AMD EPYC).", "PBEsol bands of a film, in VASP (15 atoms): 646 s on 16 vCPUs (Intel Xeon).", "PBEsol single point of a bulk crystal, in VASP (1 atoms): 61 s on 16 vCPUs (AMD EPYC).", "RPBE bands of a film, in VASP (15 atoms): 1,164 s on 16 vCPUs (AMD EPYC).", "RPBE single point of a bulk crystal, in VASP (1 atoms): 91 s on 16 vCPUs (AMD EPYC).", "PBEsol relaxation of a film, in VASP, 8 runs (31 atoms): 360 to 8,358 s each on 32 vCPUs (AMD EPYC).", "PBEsol relaxation of a film, in VASP, which ended unfinished (31 atoms): 5,961 s on 32 vCPUs (Intel Xeon).", "r²SCAN relaxation of a film, in VASP, 2 runs (31 atoms): 5,552 to 7,266 s each on 32 vCPUs (AMD EPYC).", "r²SCAN single point of a film, in VASP, 4 runs (31 atoms): 1,843 to 3,115 s each on 32 vCPUs (AMD EPYC, Intel Xeon).", "r²SCAN bands of a film, in VASP (31 atoms): 8,616 s on 32 vCPUs (AMD EPYC).", "r²SCAN relaxation of a molecule, in VASP, 2 runs (2 atoms): 21 to 35 s each on 16 vCPUs (AMD EPYC).", "r²SCAN single point of a molecule, in VASP (2 atoms): 20 s on 16 vCPUs (AMD EPYC).", "PBEsol bands of a film, in VASP (31 atoms): 4,191 s on 32 vCPUs (AMD EPYC).", "PBEsol single point of a film, in VASP (15 atoms): 902 s on 16 vCPUs (Intel Xeon).", "PBEsol relaxation of a molecule, in VASP, 2 runs (2 atoms): 8 to 25 s each on 16 vCPUs (AMD EPYC, Intel Xeon).", "PBEsol single point of a molecule, in VASP (2 atoms): 11 s on 16 vCPUs (AMD EPYC).", "RPBE bands of a film, in VASP (31 atoms): 5,319 s on 32 vCPUs (Intel Xeon).", "RPBE single point of a film, in VASP (15 atoms): 1,499 s on 16 vCPUs (AMD EPYC).", "RPBE relaxation of a molecule, in VASP, 2 runs (2 atoms): 7 to 18 s each on 16 vCPUs (AMD EPYC, Intel Xeon).", "RPBE single point of a molecule, in VASP (2 atoms): 19 s on 16 vCPUs (AMD EPYC)."]}